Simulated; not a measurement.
{"formula": "BiAlS3", "space_group": "P2_1/c", "property": "surface energy and band edges", "of": {"face": "(0 0 1)", "termination": "S, with Al at 0.35 Å beneath it as cut"}, "method": {"name": "r²SCAN+rVV10 on a slab, with HSE06 for the band edges that are marked so", "program": "dft", "known_error": "In our tests on ten faces, ionisation energies were on average 0.4 eV off in HSE06 and 0.8 in r²SCAN, and up to 1.1 and 1.7 too low (MgO), and seven faces' affinities 0.3 and 0.4 eV off on average, and up to 0.9 and 1.2; the surface energy is untested."}, "notes": ["The band edges are the crystal's own, and leave out the face's states in the gap.", "The cut breaks 7.9 Al–S (2.30 to 2.37 Å) and 4.0 Bi–S (3.08 Å) bonds per nm², for the two new faces together.", "The slab is bare and stoichiometric. A learned potential (PET-OMat) chose its cut and starting positions, from which r²SCAN+rVV10 relaxed it, with its middle held. A reconstruction may have been missed.", "The remaining notes are on the crystal's structure and ground state.", "Without spin–orbit coupling, the gap in r²SCAN+rVV10 of a compound of Pb, Bi or Po can be far wider than the real one, as it is in PbTe and Bi₂Te₃.", "With spin–orbit coupling a gap in r²SCAN+rVV10 is usually too narrow, so it needn't be nearer the real one than the gap without."], "caution": "Some of these results are doubtful; see the notes after them.", "values": {"surface_energy_J_per_m2": 0.44, "ionisation_energy_eV": 6.13, "electron_affinity_eV": 3.78, "ionisation_energy_hse06_eV": 6.42, "electron_affinity_hse06_eV": 3.58, "gap_at_face_eV": 2.21, "empty_surface_states_below_conduction_bottom_eV": 0.14, "tensile_surface_stress_averaged_over_directions_N_per_m": -1.3, "outer_atoms_move_out_from_slab_middle_A": {"S": -0.45}}, "structure": {"cell": {"a": 8.259, "b": 6.113, "c": 10.241, "beta": 113.94}, "sites": [["Bi", "4e", 0.2001, 0.2395, 0.2179], ["Al", "4e", 0.4157, 0.736, 0.9403], ["S", "4e", 0.1366, 0.6571, 0.7703], ["S", "4e", 0.3059, 0.0842, 0.9775], ["S", "4e", 0.4667, 0.5604, 0.1517]], "relaxed_in": "r²SCAN+rVV10", "starting_structure": "a calculated one from the Alexandria database", "slab": {"atoms": 60, "thickness_A": 28.1, "surface_cell": {"a": 6.11, "b": 8.26, "gamma": 90.0}}}, "ground_state": {"method": "r²SCAN+rVV10", "program": "dft", "energy_above_hull_meV_per_atom": 51, "magnetic_order": "none"}, "notes_on_the_results": {"notes": ["Relaxing forms new Al–S bonds of 2.29 Å in place of severed ones.", "It moves S atoms by up to 1.4 Å, so the values are of a face that has rearranged, and may no longer end as it was cut.", "The values leave out spin–orbit coupling, which takes the crystal's gap from 2.35 to 1.88 eV, and can move both band edges.", "Another cut of this face gives 0.39 J/m²."]}, "run_times": {"this_property": ["The learned potential PET-OMat, first guess at the structure, which DFT may not use (20 atoms): 6 s on 4 vCPUs (AMD EPYC).", "The learned potential PET-OMat, screening and relaxations of candidate slabs, 3 runs (at most 128 atoms): from 48 s (1 face) to 4.1 min (15 faces) on 16 vCPUs (Intel Xeon), summing to 5.7 min.", "r²SCAN+rVV10 relaxation in a fixed cell, 8 runs (6 k-points, cell with vacuum): from 28 s (40 atoms, 7 steps) to 61 s (100 atoms, 4 steps) on 16 vCPUs (Intel Xeon), summing to 5.7 min.", "r²SCAN+rVV10 single point, 13 runs: from 6 s (20 atoms, 40 k-points) to 74 s (100 atoms, 8 k-points, cell with vacuum) on 16 vCPUs (Intel Xeon), summing to 6.5 min.", "r²SCAN+rVV10 single point, 2 runs (20 atoms): 17 s (36 k-points) and 19 s (32 k-points) on 4 vCPUs (Intel Xeon).", "r²SCAN+rVV10 single point with band energies, 4 runs (cell with vacuum): from 50 s (60 atoms, 8 k-points, bands at 14 k-points) to 5.9 min (100 atoms, 8 k-points, bands at 14 k-points) on 16 vCPUs (Intel Xeon), summing to 9.8 min.", "r²SCAN+rVV10 single point with band energies, 2 runs (20 atoms, bands at 1 k-point): 13 s (18 k-points) and 15 s (24 k-points) on 4 vCPUs (Intel Xeon).", "HSE06 single point with band energies (20 atoms, 24 k-points, bands at 6 k-points): 34 s on 16 vCPUs (Intel Xeon).", "HSE06 single point, 4 runs (cell with vacuum): from 51 s to 70 s (both of those: 40 atoms, 4 k-points) on 16 vCPUs (Intel Xeon), summing to 3.9 min.", "Together these used 8.6 vCPU-hours.", "These runs were for 4 cuts of its faces together."]}}